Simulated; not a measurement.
{"formula": "KPa2O5F", "space_group": "P4/mmm", "property": "effective masses", "method": {"name": "r²SCAN without spin–orbit coupling or phonons, as the bare bands' conductivity masses, averaged over each edge's carriers at 300 K", "program": "The DFT code and BoltzTraP2 26.3.1"}, "notes": ["A carrier's mass is the harmonic mean over directions.", "The distance to the next band is the least at one k-point, among the states within 0.1 eV of the edge.", "A density-of-states mass gives the effective density of states at 300 K, and can lie under the conductivity mass where a band isn't parabolic.", "In reality an actinide's 5f bands are much changed by spin–orbit coupling and by correlation, which are left out, so the figures for any edge that is made of them are only a rough guide.", "The remaining notes are on the crystal's structure and ground state.", "Few compounds of Pa have been made, so a missing competing phase is likelier than usual.", "Where empty 5f levels set the gap, that in r²SCAN can be far narrower than a hybrid functional's, and we haven't tested it against measurement.", "With spin–orbit coupling a gap in r²SCAN is usually too narrow, so it needn't be nearer the real one than the gap without."], "caution": "Some of these results are doubtful; see the notes after them.", "structure": {"cell": {"a": 4.277, "c": 8.984}, "sites": [["K", "1a", 0, 0, 0], ["Pa", "2h", 0.5, 0.5, 0.2411], ["O", "1c", 0.5, 0.5, 0], ["O", "4i", 0, 0.5, 0.2294], ["F", "1d", 0.5, 0.5, 0.5]], "relaxed_in": "r²SCAN", "starting_structure": "a calculated one from the Alexandria database"}, "values": {"electron_mass_mₑ": 11, "electron_masses_by_direction_mₑ": {"in the ab plane": 9.9, "along c": 14}, "electron_density_of_states_mass_mₑ": 8.0, "effective_density_of_conduction_states_at_300_K_per_cm3": 5.6e+20, "conduction_bottom_at": "M", "distance_to_the_next_conduction_band_eV": 0.0, "hole_mass_mₑ": 0.91, "hole_masses_by_direction_mₑ": {"in the ab plane": 0.65, "along c": 4.8}, "hole_density_of_states_mass_mₑ": 2.2, "effective_density_of_valence_states_at_300_K_per_cm3": 8.1e+19, "valence_top_at": "Γ", "distance_to_the_next_valence_band_eV": 0.0}, "ground_state": {"method": "r²SCAN", "program": "dft", "energy_above_hull_meV_per_atom": 67, "magnetic_order": "none"}, "notes_on_the_results": {"notes": ["Two bands meet at the valence top, to within 5 meV."], "on_the_method": {"known_error": "We have no test on bands as narrow as its electrons', whose masses depend strongly on the functional, and whose real carriers often hop as small polarons."}}, "run_times": {"this_property": ["r²SCAN single point with band energies, 2 runs (9 atoms, 64 k-points): 11 s (bands at 40 k-points) and 16 s (bands at 155 k-points) on 4 vCPUs (Intel Xeon).", "r²SCAN single point with band energies, 4 runs (9 atoms, 64 k-points): from 8 s (bands at 224 k-points) to 12 s (bands at 249 k-points) on 16 vCPUs (Intel Xeon), summing to 40 s.", "BoltzTraP2, band interpolation and Boltzmann transport (9 atoms, 13 bands, 628 irreducible k-points): 21 s on 4 vCPUs (AMD EPYC).", "Together these used 14 vCPU-minutes."]}}